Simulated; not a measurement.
{"formula": "Cd2FePuO6", "space_group": "R-3", "property": "electric field gradients and quadrupole couplings", "method": {"name": "r²SCAN+U (U = 2.5 eV on Fe and 1 eV on Pu)", "program": "dft", "known_error": "In our tests on 74 crystals, none a known magnet or with a U, 83 quadrupole couplings lay typically 10% from the measured ones, but small ones can be far off, and in four salts with nearly degenerate d orbitals Fe's Mössbauer splittings were mostly 1.6 to 3 times too large."}, "notes": ["The gradients are for atoms at rest. Vzz is the tensor's principal value of largest size. A coupling is the size of eQVzz/h, for the isotope's tabulated quadrupole moment Q (Stone, IAEA, INDC(NDS)-0833, 2021).", "Spin–orbit coupling is left out, which can move the gradients at and beside Pu. In our tests it moved some heavy elements' by next to nothing, and Bi's in Bi₂Se₃ by over half.", "The gradients are those of the magnetic state, whose order, uneven filling of the orbitals or slight distortion can give a site a gradient or an asymmetry that the structure's symmetry forbids. Where it makes a site's atoms differ, the largest is given. An NQR line leaves out the hyperfine field of that order, which would split it.", "The remaining notes are on the crystal's structure and ground state.", "In our tests on oxides, the gap in r²SCAN with a U missed measured ones by 0.5 eV on average, and was about as often too wide as too narrow.", "r²SCAN+U can choose the wrong magnetic order, or give one to a crystal that really has none."], "caution": "The crystal's structure or ground state is in some doubt; see the notes after the results.", "structure": {"cell": {"a": 5.533, "c": 14.455}, "sites": [["Cd", "6c", 0, 0, 0.2711], ["Fe", "3a", 0, 0, 0], ["Pu", "3b", 0, 0, 0.5], ["O", "18f", 0.0036, 0.3953, 0.7443]], "relaxed_in": "r²SCAN+U (U = 2.5 eV on Fe and 1 eV on Pu)", "starting_structure": "a calculated one from the Alexandria database"}, "values": {"sites": {"Cd": {"Vzz_1e21_V_per_m2": 16.4, "asymmetry": 0.0}, "Fe": {"Vzz_1e21_V_per_m2": 0.52, "asymmetry": 0.03}, "Pu": {"Vzz_1e21_V_per_m2": null}, "O": {"Vzz_1e21_V_per_m2": -4.16, "asymmetry": 0.35, "Vzz_axis": "at 89° to its shortest bond (to Fe)", "isotope": "17O", "quadrupole_coupling_size_MHz": 2.58, "highest_NQR_line_MHz": 0.755}}}, "ground_state": {"method": "r²SCAN+U", "program": "dft", "energy_above_hull_meV_per_atom": 78, "magnetic_order": "ferromagnetic"}, "notes_on_the_results": {"notes": ["In 10²¹ V/m², Vzz comes out as −19.4 (asymmetry 0.03) at Pu. That isn't given as a value, since the f shell may be partly filled, and this calculation can't be relied on for which of its orbitals are filled.", "By Löwdin's projections, O's p orbital along the axis of Vzz holds 1.75 electrons, and the two across it 1.65 each on average. These counts move charge from anions to cations, so they compare only between sites with like neighbours, and to about 0.03 electron. In our tests an imbalance of under 0.2 electron followed the gradient poorly.", "The remaining notes are on the crystal's structure and ground state.", "The ground state's moments on plutonium are the spins alone, without the orbital moments that spin–orbit coupling brings. The real moments on plutonium, and their order, may be quite different, or they may vanish.", "The electrons with a U may settle in several states, and this is the lowest that a search found in this cell."]}, "run_times": {"this_property": ["r²SCAN+U single point with electric field gradients (10 atoms, 320 k-points, spin-polarised): 61 s on 16 vCPUs (Intel Xeon).", "r²SCAN+U single point (10 atoms, 320 k-points, spin-polarised): 46 s on 16 vCPUs (Intel Xeon).", "Together these used 29 vCPU-minutes."]}}